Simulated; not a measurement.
{"formula": "MnNpTiO6", "space_group": "P-31c", "property": "magnetic ground state among collinear orders", "method": {"name": "r²SCAN+U (U = 1.7 eV on Mn and 1.4 eV on Ti)", "program": "dft", "known_error": "On oxides and halides with a U in our tests, it told rightly whether a magnet has a net moment or is an antiferromagnet in 158 of 184, missed measured ordered moments by 0.3 μB on average, and gave an order to 10 of 11 that really have none."}, "notes": ["The moments are spins alone, and a site's is that within a sphere whose radius is about 0.4 of its atom's shortest bond.", "The values with spin–orbit coupling rest on a further run, with no atom moved and the spins started along c. All the others leave it out. A small change in an actinide's spin doesn't show that the coupling matters little.", "A partly filled 5f shell has several states in r²SCAN, and a calculation can end in one that is up to 0.1 eV per atom above the lowest, with another gap and another ranking of the magnetic orders.", "The moments on neptunium are the spins alone, without the orbital moment, which opposes the spin and is usually as large or larger. The real moments on neptunium, and their order, may be quite different, or they may vanish.", "r²SCAN puts the filled 5f levels of neptunium too high and the empty ones too low, so the real gap may be much wider than r²SCAN's, as it was by 1.5 to 2 eV in our tests of three dioxides."], "caution": "Some of these results are doubtful; see the notes after them.", "structure": {"cell": {"a": 5.326, "c": 9.014}, "sites": [["Mn", "2b", 0, 0, 0], ["Np", "2c", "1/3", "2/3", 0.25], ["Ti", "2d", "2/3", "1/3", 0.25], ["O", "12i", 0.0131, 0.3581, 0.6348]], "relaxed_in": "r²SCAN+U (U = 1.7 eV on Mn and 1.4 eV on Ti)", "starting_structure": "a calculated one from the Alexandria database"}, "values": {"magnetic_order": "ferromagnetic", "kind_of_order_is_decided_in_this_method": true, "net_moment_μB_per_formula_unit": 6.0, "magnetisation_T": 0.63, "site_moments_μB": {"Mn": 4.3, "Np": 1.12, "Ti": 0.05, "O": -0.04}, "with_spin_orbit": {"sizes_of_spin_moments_μB": {"Mn": 4.3, "Np": 1.03}, "net_spin_moment_μB_per_formula_unit": 5.93}, "without_it_on_the_same_k_points": {"sizes_of_spin_moments_μB": {"Mn": 4.3, "Np": 1.12}, "net_spin_moment_μB_per_formula_unit": 6.0}, "list_of_orders": [{"order": "parallel spins", "energy_meV_per_magnetic_atom": 0}, {"order": "spins opposed in 1/6 of the Mn–Np pairs at 3.81 Å and half at 6.55 Å", "energy_meV_per_magnetic_atom": 4.2}, {"order": "spins opposed in 1/4 of the Mn–Np pairs at 3.81 Å and 1/4 at 6.55 Å", "energy_meV_per_magnetic_atom": 5.5}, {"order": "spins opposed in 1/3 of the Mn–Np pairs at 3.81 Å and all at 6.55 Å", "energy_meV_per_magnetic_atom": 8.5}, {"order": "Mn opposed to Np (spins opposed in all of the Mn–Np pairs at 3.81 Å and all at 6.55 Å)", "energy_meV_per_magnetic_atom": 21}]}, "ground_state": {"method": "r²SCAN+U", "program": "dft", "energy_above_hull_meV_per_atom": 84}, "notes_on_the_results": {"notes": ["By their coarse meshes of k-points, the list's energies can be several meV off.", "This is the lowest state found from 14 collinear starts. The list's distances and energies, per Mn or Np atom, are from rougher runs with fewer k-points, on the structure relaxed from parallel spins. With the two compared states relaxed and with the full k-points, the best other state of short period (spins opposed in 1/3 of the pairs at 3.81 Å and all at 6.55 Å) lies 8.2 meV per Mn or Np atom higher. An order that turns over less often, as with two layers up and two down, or unevenly, as with one spin in four, lies closer to parallel spins, at +4.2 meV per Mn or Np atom with the full k-points, but isn't counted as the best other state. At least one more order whose period is longer than the shortest in its direction lies closer too, and isn't counted either. The list leaves out further states, from +9.1 up."]}}